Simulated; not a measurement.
{"formula": "Ti2VNiIr2Al2", "space_group": "P-4m2", "property": "Mössbauer parameters", "of": {"nucleus": "193Ir"}, "method": {"name": "r²SCAN", "program": "dft", "known_error": "These runs use the DFT code's usual PAW data, as the ground state did."}, "notes": ["The hyperfine field rests on the calculated magnetic order, leaves out its orbital and dipolar parts, which can be as large, and isn't given as a value. It has hardly been tested at this nucleus, and may be several times off.", "Spin–orbit coupling is left out, which can move the gradients at and beside Ir. In our tests it moved some heavy elements' by next to nothing, and Bi's in Bi₂Se₃ by over half.", "The gradients are those of the magnetic state, whose order, uneven filling of the orbitals or slight distortion can give a site a gradient or an asymmetry that the structure's symmetry forbids.", "The remaining notes are on the crystal's structure and ground state.", "The ground state's two gaps alone don't show whether spin–orbit coupling has inverted the bands.", "r²SCAN can choose the wrong magnetic order, or give one to a crystal that really has none."], "caution": "The crystal's structure or ground state is in some doubt; see the notes after the results.", "structure": {"cell": {"a": 4.289, "c": 6.096}, "sites": [["Ti", "2g", 0, 0.5, 0.2535], ["V", "1a", 0, 0, 0], ["Ni", "1c", 0.5, 0.5, 0.5], ["Ir", "1b", 0.5, 0.5, 0], ["Ir", "1d", 0, 0, 0.5], ["Al", "2g", 0, 0.5, 0.7406]], "relaxed_in": "r²SCAN", "starting_structure": "a calculated one from the Open Quantum Materials Database"}, "values": {"sites": {"Ir1": {"isomer_shift_mm_per_s": 0.95, "quadrupole_splitting_mm_per_s": 2.49, "Vzz_1e21_V_per_m2": 16.2, "asymmetry": 0.0, "Vzz_axis": "along c", "contact_hyperfine_field_T": null}, "Ir2": {"isomer_shift_mm_per_s": 1.17, "quadrupole_splitting_mm_per_s": -2.36, "Vzz_1e21_V_per_m2": -15.3, "asymmetry": 0.07, "Vzz_axis": "along c", "contact_hyperfine_field_T": null}}, "mean_isomer_shift_mm_per_s": 1.06}, "ground_state": {"method": "r²SCAN", "program": "dft", "energy_above_hull_meV_per_atom": 0, "magnetic_order": "antiferromagnetic"}, "notes_on_the_results": {"notes": ["The parameters are for atoms at rest. Velocities are for the γ ray of 73 keV. The splitting has the sign of eQVzz, for the ground level's tabulated quadrupole moment Q of +751 mb (Stone, IAEA, INDC(NDS)-0833, 2021). A site's number counts its element's sites in the structure's order.", "At Ir1 the calculation gives a contact hyperfine field of size 1.9 T.", "At Ir2 the calculation gives a contact hyperfine field of size 2.3 T.", "By Löwdin's projections in the DFT code, Ir1's d orbitals hold 8.03 electrons, and dxy + dx²−y² − (dxz + dyz)/2 − dz² is −0.02, with z along the axis of Vzz; Ir2's d orbitals hold 8.08 electrons, and dxy + dx²−y² − (dxz + dyz)/2 − dz² is +0.03, with z along the axis of Vzz. These counts move charge from anions to cations, so they compare only between sites with like neighbours, and to about 0.03 electron. A positive imbalance makes Vzz more positive, but uneven p orbitals, which aren't counted, often outweigh it.", "The isomer shift is against Ir metal, from the density at the nucleus by a straight line that is fitted to the measured shifts of 7 sites. So few sites make the known error itself unsure, and five of them are complex ions, which we calculated in salts of our own choice.", "The remaining notes are on the crystal's structure and ground state.", "In its magnetic order, a distortion shifts atoms by up to 0.01 Å, which is averaged out in the structure that is given.", "Calculated moments can open a gap as narrow as this crystal's in one that is really a metal, as r²SCAN's do in TaSe₂, though a real gap may also be wider."]}, "run_times": {"this_property": ["r²SCAN single point with electric field gradients (16 atoms, 384 k-points, spin-polarised): 1.8 min on 16 vCPUs (Intel Xeon).", "r²SCAN single point (16 atoms, 384 k-points, spin-polarised): 98 s on 16 vCPUs (AMD EPYC).", "Together these used 54 vCPU-minutes."]}}